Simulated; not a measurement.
{"formula": "Cu3N", "space_group": "Pm-3m", "property": "the band gap in LAK, TASK, mTASK or HLE17, semilocal stand-ins for a hybrid", "method": {"name": "a meta-GGA made for gaps, starting from the crystal as relaxed in r²SCAN", "program": "VASP 6.6.1", "settings": {"functional": "LAK"}, "run_in": "LAK", "in_general": "Each meta-GGA is self-consistent on the ground state's structure and magnetic order, without spin–orbit coupling. In our tests against measured gaps, mean errors for s–p semiconductors and wide-gap insulators were: TASK +0.1 and −0.5 eV, mTASK +0.4 and +0.5, LAK −0.2 and −2.4, HLE17 −0.3 and −1.7, and r²SCAN −0.6 and −2.5. All were low for oxides with empty d shells, and TASK averaged −0.7 in oxides and fluorides. VASP gives the levels, and our own scripts find the band edges. Any check in GPAW calls Libxc through a wrapper of our own for LAK and HLE17, and makes some of its PAW files afresh."}, "values": {"band_gap_in_LAK_in_eV": 0.38, "excess_of_the_least_direct_gap_over_the_band_gap_in_LAK_in_eV": 0.58}, "structure": {"cell": {"a": 3.788}, "sites": [["Cu", "3c", 0, 0.5, 0.5], ["N", "1b", 0.5, 0.5, 0.5]], "relaxed_in": "r²SCAN", "starting_structure": "a measured one from the Crystallography Open Database"}, "notes_on_the_results": {"notes": ["Band gap in LAK, by VASP, on the structure that r²SCAN gave: 0.38 eV, indirect, from R to M. The least direct gap is 0.96 eV, at a point near k = (0.5, 0.5, 0.28). Here k is in the reciprocal axes of the conventional cell.", "Band gap in r²SCAN itself, by our DFT code in the ground state: 0.23 eV, indirect, from R to M."]}, "run_times": {"this_calculation": ["VASP, LAK ground state and band-edge search (4 atoms, 500 k-points): 61 s on 16 vCPUs (AMD EPYC)."]}}